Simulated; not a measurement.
{"formula": "TlTa(PO4)2", "space_group": "P-3m1", "property": "spin–orbit splittings at the band edges", "method": {"name": "r²SCAN with spin–orbit coupling", "program": "dft", "known_error": "In our tests on 11 semiconductors with no atom heavier than tellurium, r²SCAN's split-off energies were typically 5% under the measured ones (in Carrier and Wei, arXiv:cond-mat/0403409), while its gaps are usually too narrow, and its spin splittings have had only one test against measurement (Sakano et al., arXiv:1205.3005)."}, "notes": ["The bands, and so the gap, were made self-consistent with spin–orbit coupling, with no atom moved.", "The crystal has an inversion, which with time reversal keeps every level twofold, so no band's spins are split.", "The remaining notes are on the crystal's structure and ground state.", "In a wide-gap oxide of Ti, V, Nb, Ta, Mo or W, the gap in r²SCAN is typically 0 to 15% below the measured edge of absorption, by our tests."], "caution": "The crystal's structure or ground state is in some doubt; see the notes after the results.", "values": {"r²SCAN_gap_without_the_coupling_eV": 3.66, "r²SCAN_gap_with_the_coupling_eV": 3.59, "valence_top_at": "L", "conduction_bottom_at": "A", "valence_spin_splitting_meV": 0, "valence_spin_splitting_coefficient_α_eV_Å": 0, "conduction_spin_splitting_meV": 0, "conduction_spin_splitting_coefficient_α_eV_Å": 0}, "structure": {"cell": {"a": 5.208, "c": 8.229}, "sites": [["Tl", "1a", 0, 0, 0], ["Ta", "1b", 0, 0, 0.5], ["P", "2d", "1/3", "2/3", 0.2859], ["O", "2d", "1/3", "2/3", 0.1063], ["O", "6i", 0.1751, 0.8249, 0.3602]], "relaxed_in": "r²SCAN", "starting_structure": "a calculated one from the Materials Project"}, "ground_state": {"method": "r²SCAN", "program": "dft", "energy_above_hull_meV_per_atom": 8, "magnetic_order": "none"}, "notes_on_the_results": {"notes": ["Without the coupling, the conduction edge at Γ has three levels within 369 meV. With it, the second pair of levels there lies 340 meV higher than the first, and the third 653 meV higher. The closest fit to one threefold level has a split-off energy of 401 meV, with the reverse of the coupling's sign in p orbitals. That doesn't count as a value, since levels so far apart may be unrelated, and fit by chance.", "Without the coupling, the valence edge isn't a threefold level that lies clear of the other bands, so it gets no split-off energy.", "The remaining notes are on the crystal's structure and ground state.", "The crystal lies 8 meV per atom above another structure of this formula, one from OQMD in space group C2/m."]}, "run_times": {"this_property": ["r²SCAN+SOC single point with band energies (12 atoms, 75 k-points, with a search for the band edges over many further k-points): 9 s on 16 vCPUs (Intel Xeon)."]}}